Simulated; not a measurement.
{"formula": "La4InSbS9", "space_group": "P4_12_12", "property": "a calculation that gave no result", "of": "relaxed structure and ground state", "method": {"name": "vdW-DF3-opt2", "program": "VASP 6.6.1", "in_general": "The crystal is relaxed with density functional theory in VASP, a plane-wave PAW code, using vdW-DF3-opt2, a nonlocal van der Waals functional, with spin. DFT starts from a learned potential's guess (PET-MAD or PET-OMat) where that lies near the starting structure, and from the starting structure too where the guess goes far. A few collinear magnetic orders are tried wherever a moment survives, and the relaxation keeps the starting symmetry unless such an order lowers it. All this is at 0 K, for perfectly ordered crystals, without zero-point energy, spin–orbit coupling or a Hubbard U. VASP gives the energies, forces and stresses, and our own optimiser moves the atoms and the cell, with the stress corrected for the finite cutoff."}, "notes": ["Its times may leave out other runs that it had begun."], "structure": {"relaxed_in": null, "starting_structure": "a measured one from the Crystallography Open Database", "before_relaxation": {"space_group": "P4_12_12", "cell": {"a": 10.273, "c": 28.312}, "sites": [["La", "8b", 0.003, 0.2319, 0.1991], ["La", "8b", 0.0104, 0.3518, 0.0524], ["La", "8b", 0.0558, 0.729, 0.9082], ["La", "8b", 0.0597, 0.2759, 0.9116], ["In", "8b", 0.0129, 0.7966, 0.0472], ["Sb", "8b", 0.0072, 0.1386, 0.6942], ["S", "4a", 0.1834, 0.1834, 0], ["S", "4a", 0.8107, 0.8107, 0], ["S", "8b", 0.002, 0.6059, 0.0987], ["S", "8b", 0.0032, 0.4964, 0.7182], ["S", "8b", 0.0053, 0.986, 0.1022], ["S", "8b", 0.0075, 0.1763, 0.7883], ["S", "8b", 0.017, 0.8143, 0.8001], ["S", "8b", 0.1757, 0.7026, 0.6264], ["S", "8b", 0.1895, 0.2988, 0.1275], ["S", "8b", 0.194, 0.7945, 0.5035]]}}, "notes_on_the_results": {"notes": ["It was stopped before it finished."]}, "run_times": {"this_calculation": ["The learned potential PET-MAD, first guess at the structure, which DFT may not use (120 atoms): 14 s on 4 vCPUs (Intel Xeon).", "VASP, vdW-DF3-opt2 single point (120 atoms, 4 k-points, spin-polarised, light settings): 2.8 h on 32 vCPUs (Intel Xeon).", "The learned potential PET-OMat, finite-difference Hessian to precondition DFT's relaxation (120 atoms): 31 s on 4 vCPUs (AMD EPYC).", "VASP, vdW-DF3-opt2 relaxation, unfinished (120 atoms, 4 k-points): 10 h on 32 vCPUs (Intel Xeon).", "Together these used 411 vCPU-hours."]}}